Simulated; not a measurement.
{"formula": "ZnAs2O4", "space_group": "P2_1/c", "property": "lattice thermal conductivity", "of": {"temperature_K": 300}, "method": {"name": "the phonons' Boltzmann equation with three-phonon, four-phonon and isotope scattering, and wave-like tunnelling between branches, on forces from r²SCAN+rVV10", "program": "The DFT code, phono3py 4.13 and FourPhonon 1.3, with our own scripts for the force constants", "known_error": "In our test of r²SCAN+rVV10 near 300 K on 14 crystals of layers or chains, and none of molecules, it was typically a factor of 1.4 from the measured value, and mostly too high."}, "notes": ["The conductivity is a mean over directions, for the perfect lattice as it is at 0 K, whether or not that survives to this temperature.", "The force constants were fitted to the forces in 70 randomly displaced supercells, with Born charges found by perturbation theory with r²SCAN.", "Across weak bonds the value is the least sure: in three layered crystals, other random supercells moved it by 11 to 24%, and the ratio of the best direction to the worst by up to 37%.", "The strongest bonds set the cubic forces' share, which says little of a loosely held atom.", "The carriers' medians are weighted by the heat that each mode carries, and that of the free path needn't be the product of the other two. These medians follow whichever modes still carry the heat, so more scattering can raise them.", "The carriers' speed along a direction is only its part that way, and the figures that name no direction are of the mean.", "Branches are counted from the lowest at each wavevector.", "The phonons' mesh has 189 wavevectors, and a listed mode's share of the heat is that of all its equivalent wavevectors together. The modes nearest Γ also stand for the longer waves that the mesh misses, so their shares, and those of the lowest frequencies, depend on the mesh.", "Tunnelling between branches is in the conductivity, and is left out of the shares of the heat and of the medians.", "The grains' walls are taken to scatter every phonon. The values by axis within one grain have the bulk crystal's tunnelling.", "An element's sites are numbered in the order in which the structure lists them.", "Wavevectors q are in the reciprocal axes of the conventional cell.", "The remaining notes are on the crystal's structure and ground state.", "The gap in r²SCAN+rVV10 is typically 20 to 30% too narrow, by our tests."], "values": {"conductivity_W_per_m_K": 3.4, "conductivity_by_axis_W_per_m_K": {"a": 4.5, "b": 4.0, "c": 1.7}, "isotopically_pure_conductivity_W_per_m_K": 3.4, "conductivity_in_100_nm_grains_W_per_m_K": 2.5, "conductivity_by_axis_within_one_100_nm_grain_W_per_m_K": {"a": 3.4, "b": 3.0, "c": 1.1}, "frequency_below_which_heat_is_carried_in_100_nm_grains_cm-1": {"50%": 53, "90%": 195}, "percent_of_heat_by_the_lowest_three_branches_in_100_nm_grains": 41, "lattice_thermal_diffusivity_mm2_per_s": 1.5, "isochoric_heat_capacity_MJ_per_m3_K": 2.26, "heat_carriers": {"median_free_path_nm": 27, "median_speed_km_per_s": 1.9, "median_lifetime_ps": 14, "percent_of_heat_capacity_that_carries_half_the_heat": 1.3}, "heat_carriers_along_the_best_direction": {"median_speed_km_per_s": 1.6, "median_lifetime_ps": 12, "percent_of_heat_capacity_that_carries_half_the_heat": 0.99}, "heat_carriers_along_the_worst_direction": {"median_speed_km_per_s": 1.6, "median_lifetime_ps": 23, "percent_of_heat_capacity_that_carries_half_the_heat": 0.2}, "frequency_below_which_heat_is_carried_cm-1": {"50%": 48, "90%": 123}, "percent_of_heat_by_frequency_cm-1": {"0 to 50": 54, "50 to 100": 33, "100 to 150": 4, "150 to 200": 2, "200 to 250": 2, "250 to 300": 1, "over 300": 5}, "percent_of_heat_by_branch": {"1": 19, "2": 18, "3": 10, "4": 9, "5": 13, "6": 4, "7 to 84": 25}, "modes_that_carry_the_most_heat": [{"branch": 4, "at": "q = (1/9, 0, 0)", "equivalent_wavevectors": 2, "frequency_cm-1": 35, "speed_km_per_s": 3.6, "lifetime_ps": 29, "percent_of_heat": 2.5}, {"branch": 5, "at": "q = (0, 1/7, 1/3)", "equivalent_wavevectors": 4, "frequency_cm-1": 39, "speed_km_per_s": 3.2, "lifetime_ps": 17, "percent_of_heat": 2.2}, {"branch": 3, "at": "q = (0, 1/7, 0)", "equivalent_wavevectors": 2, "frequency_cm-1": 36, "speed_km_per_s": 3.5, "lifetime_ps": 22, "percent_of_heat": 2.2}, {"branch": 5, "at": "q = (1/9, 1/7, 0)", "equivalent_wavevectors": 4, "frequency_cm-1": 50, "speed_km_per_s": 3.0, "lifetime_ps": 18, "percent_of_heat": 2.0}, {"branch": 1, "at": "q = (0, 1/7, 1/3)", "equivalent_wavevectors": 4, "frequency_cm-1": 26, "speed_km_per_s": 2.3, "lifetime_ps": 30, "percent_of_heat": 1.9}, {"branch": 2, "at": "q = (1/9, 0, 0)", "equivalent_wavevectors": 2, "frequency_cm-1": 21, "speed_km_per_s": 2.3, "lifetime_ps": 52, "percent_of_heat": 1.9}, {"branch": 1, "at": "q = (1/9, 0, 0)", "equivalent_wavevectors": 2, "frequency_cm-1": 17, "speed_km_per_s": 2.3, "lifetime_ps": 51, "percent_of_heat": 1.9}, {"branch": 1, "at": "q = (0, 0, 1/3)", "equivalent_wavevectors": 2, "frequency_cm-1": 10, "speed_km_per_s": 1.6, "lifetime_ps": 140, "percent_of_heat": 1.8}], "heat_capacity_weighted_anharmonic_linewidth_percent_of_frequency": 2.0, "cubic_forces_at_classical_thermal_displacements_percent_of_harmonic": 16, "four_phonon_percent_of_heat_carrying_phonons_scattering": 11, "tunnelling_percent_of_conductivity": 7}, "structure": {"cell": {"a": 4.531, "b": 4.989, "c": 17.469, "beta": 91.07}, "sites": [["Zn", "4e", 0.2452, 0.0122, 0.2487], ["As", "4e", 0.0094, 0.7267, 0.0906], ["As", "4e", 0.4926, 0.7175, 0.9068], ["O", "4e", 0.0093, 0.2346, 0.8091], ["O", "4e", 0.1097, 0.6204, 0.9117], ["O", "4e", 0.3915, 0.6295, 0.0836], ["O", "4e", 0.496, 0.2372, 0.6936]], "relaxed_in": "r²SCAN+rVV10", "starting_structure": "a measured one from the Crystallography Open Database"}, "ground_state": {"method": "r²SCAN+rVV10", "program": "dft", "energy_above_hull_meV_per_atom": 0, "magnetic_order": "none"}, "notes_on_the_results": {"notes": ["The conductivity would be 13% higher without four-phonon scattering, and unchanged in the relaxation-time approximation.", "Our own correction for the longest sound waves, which phono3py's mesh samples poorly, gives 14% of the conductivity.", "Tunnelling isn't calculated again for the mean values without four-phonon scattering, with one isotope of each element and in grains, but is held at 0.24 W/(m K).", "By the fitted force constants, the lowest optical mode at Γ is 24 cm⁻¹, moving the atoms mostly along b, with 44% of its kinetic energy on As (22% on As2 and 22% on As1), 33% on Zn and 23% on O; and the lowest mode of the waves that double the cell, at q = (0, 0, 1/2), is 15 cm⁻¹, moving the atoms mostly along b, with 50% of its kinetic energy on As (25% on As2 and 25% on As1), 27% on Zn and 23% on O. Under 40 cm⁻¹ the fit can be off by tens of cm⁻¹, and can hide a weak instability.", "A separate calculation of its harmonic spectrum, by frozen waves, found no imaginary mode at its own wavevectors.", "The remaining notes are on the crystal's structure and ground state.", "An estimate puts this formula's other structure higher. It rests on a stored DFT result in the DFT code's r²SCAN+D4, shifted by a fit to the scale of the DFT code's r²SCAN+rVV10. Only the shift depends on a structure that a learned potential relaxed."]}, "run_times": {"this_property": ["Drawing of randomly displaced supercells: 3 s on 4 vCPUs (AMD EPYC).", "r²SCAN+rVV10 single point, 74 runs: from 11 s (84 atoms, 4 k-points) to 53 s (140 atoms, 4 k-points) on 16 vCPUs (AMD EPYC), summing to 28 min.", "r²SCAN DFPT permittivity and Born charges with their ground state (28 atoms, 24 k-points, further k-points of its own for the field's response): 60 s on 4 vCPUs (AMD EPYC).", "phono3py and FourPhonon, phonon Boltzmann transport with three-phonon scattering and randomly sampled four-phonon processes, after a fit of force constants to given forces (28 atoms, 189 three-phonon q-points): 8.4 min on 16 vCPUs (Intel Xeon).", "Together these used 9.7 vCPU-hours."]}}